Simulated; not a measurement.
{"series": "A molecule parts over two of the surface's atoms (the etchant: HF; the surface: hydroxylated bixbyite In₂O₃(111), with 3.4 bridging OH per nm²; the atoms to which its halves are drawn: In and OH)", "what_changes": "the proton's relay", "about": "These values are gathered from the members' own records, and the series may have further members that aren't given here. A pair of members is compared in the methods that have both. The methods disagree on it if two put it in opposite orders, each by more than any stated margin, and it's otherwise too close to tell if one is within that margin. Signs are counted likewise. A percentage is null where the mean size is within the margin. Agreement between methods doesn't show that they're right.", "quantities": [{"quantity": "the adsorption energy, in eV"}, {"quantity": "the reaction energy, in eV", "methods_and_checks": ["Plane-wave PAW DFT on slabs in VASP 6.6.1, with no zero-point terms. A learned potential proposed the structures, r²SCAN+rVV10 converged them, and any other method is a single point on those. This sort of step hasn't been checked against measurements. Where 17 saddles from the same search were set against experiments, mostly for small molecules on silicon and metals, r²SCAN+rVV10's energy from the gas was off by 0.38 eV on average (70% of their mean size), and too low in 16. These checks, and any counts of repeated searches, are from calculations in our DFT code, another code. The quickest 26 of 28 steps that were searched afresh in both codes had the same sort of outcome, though in one a search found only a part of the path. Their r²SCAN+rVV10 barriers and other energies differed by a mean 0.018 eV (under 2%), and by at most 0.05 eV but for two reaction energies (0.13 and 0.28 eV), whose searches probably found different products. The other 2 weren't compared. RPBE has no dispersion term, so can put a state that dispersion binds, as it does a large adsorbed molecule, far too high. The methods' agreement is therefore also counted without it. A relay comes back unchanged, so it can't change this energy. Any differences here only show which forms of the surface and the product each case's search found."], "agreement": {"margin": 0.03, "all methods but RPBE": {"on_each_pair's_order": {"agree": 0, "disagree": 0, "too_close_to_tell": 6}}, "all methods": {"on_each_pair's_order": {"agree": 0, "disagree": 0, "too_close_to_tell": 6}}, "HSE06-D3(BJ) against r²SCAN+rVV10": {"on_each_pair's_order": {"agree": 0, "disagree": 0, "too_close_to_tell": 6}, "mean_difference": 0.03, "mean_absolute_difference_as_percent_of_the_mean_size": 7.3}, "rev-vdW-DF2 against r²SCAN+rVV10": {"on_each_pair's_order": {"agree": 0, "disagree": 0, "too_close_to_tell": 6}, "mean_difference": 0.0325, "mean_absolute_difference_as_percent_of_the_mean_size": 7.9}, "RPBE against r²SCAN+rVV10": {"on_each_pair's_order": {"agree": 0, "disagree": 0, "too_close_to_tell": 6}, "mean_difference": -0.07, "mean_absolute_difference_as_percent_of_the_mean_size": 17.1}}}]}